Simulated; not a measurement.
{"formula": "C10H8Cl2HgN2S2", "space_group": "C2/c", "property": "relaxed structure and formation energy", "method": {"name": "r²SCAN+rVV10", "program": "dft", "known_error": "On molecular and organic crystals with hydrogen in our tests, none with a Hubbard U, it put 14 formation energies 0.1 eV per atom below their measured enthalpies, and made volumes 5% too small, on average. Its competing phases and elements may have used one too. Put on one zero, their energies agreed within 0.13 meV per atom in nine of ten, but about one magnetic run in fifty ended in another state."}, "notes": ["A learned potential took the relaxation's first steps, and DFT finished it. No distortion of lower symmetry was looked for, except any that an order of spins or orbitals brings, so the crystal may be unstable against one.", "The values with spin–orbit coupling rest on a further run, with no atom moved. All the others leave it out.", "The hull is built from a list of measured and predicted phases of these elements, in the same method. Most of those were relaxed by a learned potential and then loosely by DFT, which in a few left the potential's cell as it was.", "The formation energy leaves out zero-point energy, which matters with so much hydrogen.", "An organic compound can lie far above the hull and still keep, since its bonds change only over high barriers.", "The groups are judged by their atoms' distances, and leave out bonds to metals.", "A label such as H1 counts that element's sites, in the structure's order.", "Our list of phases has no other structure of this formula, so none was compared.", "The gap in r²SCAN+rVV10 is typically 20 to 30% too narrow, by our tests."], "values": {"formation_energy_eV_per_atom": -0.07, "energy_above_hull_meV_per_atom": 288, "cohesive_energy_eV_per_atom": 4.67, "band_gap_eV": 3.58, "gap_is_direct": false, "least_direct_gap_eV": 3.6, "density_g_per_cm3": 2.4, "volume_Å3_per_atom": 13.64, "magnetic_order": "none", "formation_energy_with_spin_orbit_eV_per_atom": -0.07, "band_gap_with_spin_orbit_eV": 3.57, "least_direct_gap_with_spin_orbit_eV": 3.59, "covalent_groups_of_non_metals_per_formula_unit": {"C10H8N2S2": 1}, "dimensions_of_bonding": 1, "is_polar": false, "nearest_neighbours_Å": {"H–C": 1.08, "N–C": 1.34, "C–C": 1.38, "C–S": 1.77, "Hg–Cl": 2.39}, "neighbours": {"N": "2 C at 1.34 Å (119° apart) and 1 Hg at 2.44 Å", "H1, H2, H3 and H4": "1 C at 1.08 to 1.09 Å", "Hg": "2 Cl at 2.39 Å and 2 N at 2.44 Å [HgCl₂N₂, with angles of 96, 98, 99 and 159°]", "C1": "2 C at 1.39 and 1.40 Å (119° apart) and 1 S at 1.77 Å", "C2 and C5": "1 H at 1.08 Å and 2 C at 1.38 to 1.40 Å (C–C–C 118°)", "C3 and C4": "1 H at 1.09 Å, 1 N at 1.34 Å and 1 C at 1.38 to 1.39 Å (N–C–C 123°)", "S": "1 C at 1.77 Å and 1 S at 2.03 Å (C–S–S 105°)", "Cl": "1 Hg at 2.39 Å"}, "lowest_mixture_of_other_formulas": [{"formula": "NH4Cl", "space_group": "P-43m", "share_of_atoms": 0.48, "formation_energy_eV_per_atom": -0.706, "structure_is_from": "the Materials Project"}, {"formula": "C", "share_of_atoms": 0.4}, {"formula": "HgS", "space_group": "P3_221", "share_of_atoms": 0.08, "formation_energy_eV_per_atom": -0.242, "structure_is_from": "the Materials Project"}, {"formula": "S", "share_of_atoms": 0.04}], "energy_above_that_mixture_meV_per_atom": 288}, "structure": {"cell": {"a": 12.915, "b": 9.46, "c": 11.171, "beta": 92.19}, "sites": [["N", "8f", 0.024, 0.1663, 0.0876], ["H", "8f", 0.1109, 0.3041, 0.6473], ["H", "8f", 0.1216, 0.1251, 0.4859], ["H", "8f", 0.171, 0.2223, 0.15], ["H", "8f", 0.1949, 0.4076, -0.0026], ["Hg", "4e", 0, -0.0019, 0.25], ["C", "8f", 0.0434, 0.3704, 0.9115], ["C", "8f", 0.0466, 0.29, 0.5834], ["C", "8f", 0.0526, 0.1898, 0.4935], ["C", "8f", 0.1103, 0.2439, 0.0825], ["C", "8f", 0.1235, 0.3472, -0.0032], ["S", "8f", 0.0652, 0.5021, 0.8034], ["Cl", "8f", 0.1796, 0.0484, 0.7898]], "relaxed_in": "r²SCAN+rVV10", "before_relaxation": {"source": "a measured one from the Crystallography Open Database", "space_group": "C2/c", "cell": {"a": 12.902, "b": 9.813, "c": 11.271, "beta": 93.39}, "sites": [["N", "8f", 0.0207, 0.1734, 0.0921], ["H", "8f", 0.1033, 0.3019, 0.6374], ["H", "8f", 0.1168, 0.146, 0.4885], ["H", "8f", 0.1609, 0.2326, 0.1431], ["H", "8f", 0.1819, 0.3936, 0], ["Hg", "4e", 0, 0.0113, 0.25], ["C", "8f", 0.0413, 0.3654, 0.914], ["C", "8f", 0.0486, 0.2897, 0.581], ["C", "8f", 0.0558, 0.1962, 0.4915], ["C", "8f", 0.107, 0.2472, 0.0861], ["C", "8f", 0.1206, 0.3437, 0.0002], ["S", "8f", 0.0648, 0.4905, 0.805], ["Cl", "8f", 0.1757, 0.0453, 0.7916]]}}, "measured": ["Measured at 293 K: a = 12.902 Å, b = 9.813 Å, c = 11.271 Å and β = 93.39° (CrystEngComm, 2017; COD 7227750). The relaxed volume is 4.3% smaller. In the measured cell, the relaxed fractional coordinates put every atom but H within 0.13 Å of its measured place, and every H within 0.22 Å. A measured place of H is often rough, above all where it was found with X-rays, which hardly see H and put it too near the atom that it is bonded to."], "notes_on_the_results": {"notes": ["The strongest bonds, judged by their lengths, form chains, and the shortest contact between those is H–H at 2.73 Å. Between atoms other than H it is Hg–C at 3.37 Å.", "The formation energy is relative to N₂ molecules, H₂ molecules, solid Hg, graphite, orthorhombic S₈ and Cl₂ molecules.", "No moments survive from a start with parallel spins.", "The band gap is indirect, from the zone-boundary point k = (0, 0, 0.5) to the zone-boundary point k = (0.5, 0.5, 0). The least direct gap lies at a point near k = (0, 0.13, 0). Here k is in the reciprocal axes of the conventional cell."]}, "run_times": {"relaxation_and_ground_state": ["The learned potential PET-MAD, first guess at the structure, which DFT may not use (50 atoms): 16 s on 4 vCPUs (Intel Xeon).", "r²SCAN+rVV10 single point, 2 runs (50 atoms, 16 k-points): 10 s and 16 s (spin-polarised) on 16 vCPUs (AMD EPYC).", "r²SCAN+rVV10 relaxation, 2 runs (50 atoms): 21 s (60 k-points, 2 steps) and 39 s (16 k-points, 13 steps) on 16 vCPUs (AMD EPYC).", "r²SCAN+rVV10 single point with band energies, 3 runs (50 atoms, 18 k-points): from 13 s (bands at 15 k-points) to 23 s (bands at 59 k-points) on 16 vCPUs (AMD EPYC), summing to 58 s.", "r²SCAN+rVV10+SOC single point with band energies (50 atoms, 16 k-points, bands at 13 k-points): 33 s on 16 vCPUs (AMD EPYC).", "Together these used 48 vCPU-minutes."]}}